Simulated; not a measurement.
{"formula": "CaSnO3", "space_group": "P2_1/c", "property": "band gap under pressure", "method": {"name": "r²SCAN, from cells of slightly less and more volume with the shape and atoms relaxed, at 0 K", "program": "dft", "known_error": "In our tests of r²SCAN on nine mostly stiff crystals without moments, the gap's dE/d ln V was on average 1.0 eV from the measured one and its dE/dP 7 meV per GPa, though a soft crystal's error per GPa can be many times that."}, "notes": ["The slopes leave out spin–orbit coupling, which can change them.", "The remaining notes are on the crystal's structure and ground state.", "The gap in r²SCAN is typically 20 to 30% too narrow, by our tests."], "structure": {"cell": {"a": 6.433, "b": 5.499, "c": 7.324, "beta": 95.78}, "sites": [["Ca", "4e", 0.1122, 0.2317, 0.1638], ["Sn", "4e", 0.406, 0.7376, 0.0757], ["O", "4e", 0.1118, 0.68, 0.6114], ["O", "4e", 0.3054, 0.0868, 0.4498], ["O", "4e", 0.4322, 0.5606, 0.3319]], "relaxed_in": "r²SCAN", "starting_structure": "a calculated one from the Alexandria database"}, "values": {"gap_slope_with_pressure_meV_per_GPa": 43.9, "gap_slope_with_log_volume_eV": -5.52, "least_direct_gap_slope_with_log_volume_eV": -5.39, "hydrostatic_bulk_modulus_GPa": 126}, "measured": ["Measured on CaSnO3 (Pnma): bulk modulus 166 GPa (powder, ultrasonic interferometry).", "Measured on CaSnO3 (Pnma): bulk modulus 163 GPa (high-pressure diffraction)."], "ground_state": {"method": "r²SCAN", "program": "dft", "energy_above_hull_meV_per_atom": 52, "band_gap_eV": 3.27, "band_gap_with_spin_orbit_eV": 3.27, "magnetic_order": "none"}, "notes_on_the_results": {"notes": ["With 2% less and more volume (steps of 0.02 in ln V), and the shape and atoms relaxed, the pressure changes by +2.63 and −2.40 GPa, which is a bulk modulus of 126 GPa. Each 1% of volume changes a by 0.29%, b by 0.45% and c by 0.24%, and the angles too.", "The r²SCAN gap changes by +110 meV when squeezed and by −111 meV when stretched, so dE/d ln V is −5.52 eV and dE/dP is 43.9 meV per GPa.", "The least direct gap changes by +107 meV when squeezed and by −109 meV when stretched, so its dE/d ln V is −5.39 eV and its dE/dP is 42.9 meV per GPa.", "The remaining notes are on the crystal's structure and ground state.", "The crystal lies 52 meV per atom above another structure of this formula, a measured one (COD 9015404) in space group Pnma."]}, "run_times": {"this_property": ["r²SCAN relaxation in a fixed cell, 7 runs (20 atoms, 150 k-points): from 14 s (2 steps) to 21 s (4 steps) on 16 vCPUs, summing to 2.1 min.", "r²SCAN single point with band energies, 3 runs (20 atoms, bands at 47 k-points): from 7 s (48 k-points) to 9 s (36 k-points) on 16 vCPUs (AMD EPYC), summing to 25 s.", "Together these used 41 vCPU-minutes."]}}